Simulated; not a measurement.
{"formula": "HfZr2Al", "space_group": "P4/mmm", "property": "optical response and colour of a metal", "method": {"name": "r²SCAN", "program": "dft", "known_error": "In our tests on 21 metals, its reflectance near 633 nm missed the measured one by 4 percentage points in the median, but by 19 to 28 in copper, TiN and AuAl₂, and in an earlier test by 38 in VN."}, "notes": ["The spectrum is that of independent particles, without local fields or spin–orbit coupling. The free electrons' damping isn't calculated, but taken as 0.1 eV. The transitions between bands are smeared by 0.1 eV, and their lifetimes, which would smooth peaks and dips, are left out.", "A reflectance is a flat surface's at normal incidence, and the colour is that of its mirror reflection in daylight. They and ε are means over polarisations. The film is free-standing and has that mean ε, and the sunlight is AM1.5G. The sphere is far smaller than the wavelength, and a value for a range is a mean over photon energy. The dip is the lowest clear local minimum from 390 to 750 nm, and its place is only rough.", "The lowest plasmon is taken as the first energy at which ε₁ rises through zero with an ε₂ under 2, or under 5 if that zero is sharp. The strongest peak of energy loss can lie far higher. Over 8 eV ε₁ often grazes zero, so the plasmon can be many eV wide, and another zero could have counted. Its energy hasn't been tested against measurement."], "values": {"unscreened_plasma_energy_of_free_electrons_eV": 3.7, "least_unscreened_plasma_energy_over_polarisations_eV": 3.46, "polarisation_of_plasmon_and_onset": "none, as they are those of the mean ε", "lowest_plasmon_eV": 16.46, "interband_onset_eV": null, "reflectance_percent": {"450 nm": 59, "550 nm": 59, "633 nm": 55, "650 nm": 56}, "permittivity_at_633_nm": {"ε1": 1.0, "ε2": 22}, "dip_in_reflectance": {"wavelength_nm": 630, "reflectance_percent": 55}, "interband_ε2": {"0.5 eV": 68, "0.75 eV": 60, "1 eV": 53, "1.25 eV": 39, "1.5 eV": 32, "2 eV": 23, "3 eV": 14, "5 eV": 6.2}, "colour_CIELAB": {"L*": 81, "a*": -1, "b*": -1, "C*": 1}, "sunlight_absorbed_by_an_opaque_piece_percent": 38, "daylight_through_a_10_nm_film_percent": 18, "width_of_hyperbolic_range_eV": 0.0, "absorption_of_a_small_sphere_in_water_um2_per_um3": {"400 to 700 nm": 13, "700 to 1350 nm": 4.2}, "mean_interband_ε2_from_800_to_2500_nm": 50}, "structure": {"cell": {"a": 4.359, "c": 4.357}, "sites": [["Hf", "1a", 0, 0, 0], ["Zr", "2e", 0, 0.5, 0.5], ["Al", "1c", 0.5, 0.5, 0]], "relaxed_in": "r²SCAN", "starting_structure": "a calculated one from the Alexandria database"}, "ground_state": {"method": "r²SCAN", "program": "dft", "energy_above_hull_meV_per_atom": 23, "magnetic_order": "none"}, "notes_on_the_results": {"notes": ["The free electrons' plasma energy is 3.70 eV (3.8 across c and 3.5 along c). The mean ε₁ first rises through zero at 0.50 eV, but with an ε₂ of 79 that is too damped to count as a plasmon. The lowest zero that is sharp, or has little loss, is the plasmon at 16.46 eV.", "Up to 8 eV, the mean ε₂ of the transitions between bands has a local peak of 8.8 at 7.3 eV. It is already over 1 at 0.3 eV, the lowest energy that is looked at, so no onset is given. A clear window, in which it stays under 1 just above the plasmon, is looked for only where the plasmon lies under 5 eV.", "The absorption of a small sphere of it in water has no strong, clear peak between 0.5 and 5 eV, but rises to 86 μm² per μm³ by 5 eV. The sphere's plasmon needs ε₁ near −3.5 and a small ε₂.", "From 6.83 eV to 7.07 eV, ε₁ is negative for one polarisation and positive for another, and that is the widest of several such stretches. But to count as hyperbolic it has to be larger in size than ε₂ in both, and no such range is 0.05 eV wide. Within that stretch it comes nearest at 6.96 eV, where ε is 1.2 + 7.9i across c and −1.3 + 8.0i along c."]}, "run_times": {"this_property": ["r²SCAN single point with independent-particle optics (4 atoms, 686 k-points, 67 bands, k·p interpolation between the k-points): 24 s on 4 vCPUs (AMD EPYC)."]}}